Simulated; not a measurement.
{"formula": "HfTe2", "space_group": "P6_3mc", "property": "band gap", "method": {"name": "HSE06, without phonons or spin–orbit coupling, but for the values that name the coupling", "program": "dft"}, "notes": ["HSE06's band edges were sought on its k-mesh, at points where the ground state's bands lie at or near their edges, and where its own levels pointed to a narrower gap. So a place that symmetry doesn't fix is usually taken from those bands, and is only rough.", "The change that spin–orbit coupling makes to the gap is from HSE06 made self-consistent with it.", "In our tests on 16 gaps under 4 eV, HSE06 with the coupling was 0.2 eV narrower than measured on average, and it can be 1 eV narrower in an ionic crystal.", "Coordinates of k are in the reciprocal axes of the conventional cell."], "caution": "Some of these results are doubtful; see the notes after them.", "values": {"band_gap_eV": 0.06, "gap_type": "indirect", "valence_top_at": "Γ", "conduction_bottom_at": "near k = (0.44, 0, 0)", "least_direct_gap_eV": 1.07, "least_direct_gap_at": "Γ", "band_gap_with_spin_orbit_eV": 0.0}, "structure": {"cell": {"a": 3.976, "c": 13.743}, "sites": [["Hf", "2b", "1/3", "2/3", 0], ["Te", "2a", 0, 0, 0.1273], ["Te", "2b", "1/3", "2/3", 0.3734]], "relaxed_in": "r²SCAN+rVV10", "starting_structure": "a calculated one from the Open Quantum Materials Database"}, "ground_state": {"method": "r²SCAN+rVV10", "program": "dft", "energy_above_hull_meV_per_atom": 7, "band_gap_eV": 0.0, "band_gap_with_spin_orbit_eV": 0.0, "magnetic_order": "none"}, "notes_on_the_results": {"notes": ["With the coupling, any gap is under 0.05 eV.", "The remaining notes are on the crystal's structure and ground state.", "The crystal lies 7 meV per atom above another structure of this formula, one from the Materials Project in space group P-3m1.", "The ground state's bands, in r²SCAN+rVV10, touch or overlap only slightly, and that functional can close a real gap.", "Spin–orbit coupling takes the ground state's density of states at the Fermi level from 0.14 to 0.22 per eV per atom."], "on_the_method": {"known_error": "In our tests on 27 semiconductors to which it gave under 1 eV, HSE06 missed the measured gap by 0.2 eV on average."}}, "run_times": {"this_property": ["HSE06 single point with band energies (6 atoms, 98 k-points, bands at 3 k-points): 67 s on 16 vCPUs (AMD EPYC).", "HSE06+SOC single point with band energies (6 atoms, 98 k-points, bands at 1 k-point): 3.1 min on 32 vCPUs (AMD EPYC).", "Together these used 1.9 vCPU-hours."]}}